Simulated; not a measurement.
{"formula": "Zn2MoO4(TeO3)", "space_group": "P2_1", "property": "band gap under pressure", "method": {"name": "r²SCAN, from cells of slightly less and more volume with the shape and atoms relaxed, at 0 K", "program": "dft", "known_error": "In our tests of r²SCAN on nine mostly stiff crystals without moments, the gap's dE/d ln V was on average 1.0 eV from the measured one and its dE/dP 7 meV per GPa, though a soft crystal's error per GPa can be many times that."}, "notes": ["The slopes leave out spin–orbit coupling, which can change them.", "The remaining notes are on the crystal's structure and ground state.", "In a wide-gap oxide of Ti, V, Nb, Ta, Mo or W, the gap in r²SCAN is typically 0 to 15% below the measured edge of absorption, by our tests."], "caution": "Some of these results are doubtful; see the notes after them.", "values": {"gap_slope_with_pressure_meV_per_GPa": null, "gap_slope_with_log_volume_eV": null, "least_direct_gap_slope_with_log_volume_eV": -0.21, "hydrostatic_bulk_modulus_GPa": 45.2}, "structure": {"cell": {"a": 5.163, "b": 8.43, "c": 7.267, "beta": 99.53}, "sites": [["Zn", "2a", 0.0233, 0, 0.2616], ["Zn", "2a", 0.4476, 0.176, 0.9859], ["Mo", "2a", 0.4227, 0.67, 0.4832], ["Te", "2a", 0.0141, 0.8886, 0.8574], ["O", "2a", 0.1882, 0.346, 0.954], ["O", "2a", 0.2057, 0.6972, 0.8689], ["O", "2a", 0.2212, 0.5204, 0.5522], ["O", "2a", 0.2454, 0.8484, 0.4473], ["O", "2a", 0.2522, 0.9891, 0.0487], ["O", "2a", 0.2872, 0.1935, 0.3453], ["O", "2a", 0.4966, 0.1096, 0.7337]], "relaxed_in": "r²SCAN", "starting_structure": "a measured one from the Crystallography Open Database"}, "ground_state": {"method": "r²SCAN", "program": "dft", "energy_above_hull_meV_per_atom": 0, "band_gap_eV": 3.82, "band_gap_with_spin_orbit_eV": 3.81, "magnetic_order": "none"}, "notes_on_the_results": {"notes": ["With 2% less and more volume (steps of 0.02 in ln V), and the shape and atoms relaxed, the pressure changes by +0.91 and −0.90 GPa, which is a bulk modulus of 45.2 GPa. Each 1% of volume changes a by 0.08%, b by 0.66% and c by 0.31%, and the angles too.", "The r²SCAN gap changes by −46 meV when squeezed and by +14 meV when stretched. Those make no single slope, as the top of the valence bands moves to another k-point when stretched. The squeezed side alone gives a dE/d ln V of 2.32 eV and the stretched side 0.71, and neither counts as a result.", "The least direct gap changes by +3 meV when squeezed and by −6 meV when stretched, so its dE/d ln V is −0.21 eV and its dE/dP is 4.8 meV per GPa. The two sides differ, so that slope is rough.", "A slope of under 1 eV in the volume is within the method's error, so even its sign is unsure."]}, "run_times": {"this_property": ["r²SCAN relaxation in a fixed cell, 9 runs (22 atoms, 120 k-points): from 28 s (3 steps) to 62 s (6 steps) on 16 vCPUs, summing to 7.1 min.", "r²SCAN single point with band energies, 3 runs (22 atoms, 36 k-points): from 15 s (bands at 55 k-points) to 18 s (bands at 59 k-points) on 16 vCPUs (AMD EPYC), summing to 51 s.", "Together these used 2.1 vCPU-hours."]}}